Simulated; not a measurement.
{"formula": "Ti3Mn2In", "space_group": "P4/mmm", "property": "orbital make-up of the electronic states", "method": {"name": "r²SCAN, with Löwdin's projections of the states", "program": "our DFT code", "known_error": "In our tests on 61 crystals, our DFT code and VASP agreed within 0.05 eV on a centre and 1 point on a share nine times in ten, but another choice of orbitals often changes a share by 10 to 60% of itself, and typically moves a centre by 0.1 eV, or by 0.3 for an early metal's d and 0.7 for a metal's p."}, "notes": ["Our DFT code projects the states on free atoms' orbitals, made orthogonal by Löwdin's method, and our own script averages over energy, so counts and shares are approximate.", "A shell's centre is the mean energy of the middle 80% of its filled states, over all its element's atoms, and its marks are the means around their 10% and 90% points. Its count includes its share of the bonds, so a formally empty shell has one too.", "Energies are from the Fermi level, and states are counted down to −12 eV, or −17 for Ti 3d, In 5s and In 5p. A shell may have gaps between its marks, so its centre is a mean and needn't be a level. Weight in a distant band can pull a mark far out, and the centre too.", "Densities of states are of both spins, and are converged to about 5%, except beside narrow peaks and in dips. Those at the Fermi level are averaged over about 0.1 eV, so beside a steep edge they take in its tail.", "The rest of the states lies in shells that aren't named, such as most elements' outer s, or in no orbital, as between the atoms. Most metals' empty p shells aren't projected on, so their neighbours' counts and shares take in part of that weight.", "These states are calculated without spin–orbit coupling, which would split In 5p."], "values": {"filled_shells": {"Ti 3d": {"electrons_per_atom": 2.9, "centre_eV": -1.86, "lower_mark_eV": -3.5, "upper_mark_eV": -0.7}, "Mn 3d": {"electrons_per_atom": 6.0, "centre_eV": -1.51, "lower_mark_eV": -2.8, "upper_mark_eV": -0.6}, "In 5s": {"electrons_per_atom": 1.1, "centre_eV": -6.48, "lower_mark_eV": -9.1, "upper_mark_eV": -3.0}, "In 5p": {"electrons_per_atom": 2.6, "centre_eV": -3.2, "lower_mark_eV": -7.1, "upper_mark_eV": -0.8}}, "states_at_the_fermi_level_per_eV_per_atom": 0.4, "mean_states_per_eV_per_atom_in_ranges_from_the_fermi_level": {"−1.5 to 0 eV": 1.24, "−0.3 to 0 eV": 0.36, "0 to 0.3 eV": 0.53, "0 to 1.5 eV": 0.9}, "shares_at_the_fermi_level_percent": {"Ti 3d": 65, "Mn 3d": 19, "In 5p": 6, "the rest": 9}, "states_at_the_fermi_level_per_eV_per_atom_of_its_element": {"Ti 3d": 0.51, "Mn 3d": 0.23, "In 5s": 0.007, "In 5p": 0.15}}, "structure": {"cell": {"a": 3.057, "c": 9.637}, "sites": [["Ti", "1a", 0, 0, 0], ["Ti", "2g", 0, 0, 0.2916], ["Mn", "2h", 0.5, 0.5, 0.1591], ["In", "1d", 0.5, 0.5, 0.5]], "relaxed_in": "r²SCAN", "starting_structure": "a calculated one from the Open Quantum Materials Database"}, "ground_state": {"method": "r²SCAN", "program": "our DFT code", "energy_above_hull_meV_per_atom": 46, "magnetic_order": "none"}, "notes_on_the_results": {"notes": ["Within 1.5 eV of the Fermi level the density of states, per eV and atom and averaged over about 0.1 eV, is highest (2.30) at the upper end of that range. Within 1.5 eV of the Fermi level it is lowest (0.31) at −0.15 eV."]}, "run_times": {"this_property": ["Our DFT code, r²SCAN single point with density of states (6 atoms, 576 k-points, 3,087-point k-mesh for the density of states): 27 s on 4 vCPUs (AMD EPYC)."]}}